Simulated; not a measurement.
{"formula": "Mo2CrSi", "space_group": "Ama2", "property": "magnetic ground state among collinear orders", "method": {"name": "r²SCAN", "program": "dft", "known_error": "On metals of V to Ni other than oxides and halides in our tests, it told rightly whether a magnet has a net moment or is an antiferromagnet in 82 of 96, made strong magnets' net moments 14% too large on average, and gave moments to 13 of 22 that have no magnetic order. Its competing phases and elements may have used any of our builds. Put on one zero, their energies agreed within 0.13 meV per atom in nine of ten, but about one magnetic run in fifty ended in another state."}, "notes": ["The moments are spins alone, and a site's is that within a sphere whose radius is about 0.4 of its atom's shortest bond.", "A label such as Mo2 counts that element's sites, in the structure's order.", "r²SCAN puts the magnetic metals Cr, Fe and Co too low in energy beside many of their compounds, so one that has been made can seem unstable, most of all where that element is among its competing phases.", "Plain r²SCAN's moments in the antiferromagnetic metals that we tested were about right where the measured ones are large, but 1 to 2 μB too high where those are about 2 μB or less. Plain r²SCAN also gives moments, small or large, to many metals that have no magnetic order."], "caution": "Some of these results are doubtful; see the notes after them.", "values": {"magnetic_order": "antiferromagnetic", "kind_of_order_is_decided_in_this_method": true, "net_moment_μB_per_formula_unit": 0.0, "site_moments_μB": {"Mo2": [0.21, -0.21], "Cr": [1.32, -1.32]}, "list_of_orders": [{"order": "the ground state's order (spins opposed in all of the Cr–Cr pairs at 2.94 Å and all at 4.46 Å)", "energy_meV_per_magnetic_atom": -19.3}, {"order": "spins opposed in all of the Cr–Cr pairs at 2.94 Å and half at 4.46 Å (0.3 to 1.0 μB on Cr)", "energy_meV_per_magnetic_atom": -5.0}, {"order": "spins opposed in half of the Cr–Cr pairs at 2.94 Å and half at 4.46 Å (0.9 μB on Cr)", "energy_meV_per_magnetic_atom": -4.6}, {"order": "parallel spins (0.5 μB on Cr)", "energy_meV_per_magnetic_atom": -1.6}, {"order": "no moments", "energy_meV_per_magnetic_atom": 0}]}, "structure": {"cell": {"a": 4.852, "b": 6.714, "c": 6.725}, "sites": [["Mo", "4a", 0, 0, 0], ["Mo", "4b", 0.25, 0.1253, 0.3736], ["Cr", "4b", 0.25, 0.3769, 0.1216], ["Si", "4b", 0.25, 0.2435, 0.7496]], "relaxed_in": "r²SCAN", "starting_structure": "a calculated one from the Open Quantum Materials Database"}, "ground_state": {"method": "r²SCAN", "program": "dft", "energy_above_hull_meV_per_atom": 64}, "notes_on_the_results": {"notes": ["By their coarse meshes of k-points, the list's energies can be several meV off.", "Spins are opposed in all of the Cr–Cr pairs at 2.94 Å. The spins form alternating (100) layers, 2.4 Å apart.", "This is the lowest state found from 16 collinear starts. The list's distances and energies, per Cr, are from rougher runs with fewer k-points, on the structure relaxed from parallel spins. With the two compared states relaxed and with the full k-points, this state lies 25 meV per Cr below parallel spins."]}}